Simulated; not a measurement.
{"formula": "RbAuUTe3", "space_group": "Cmcm", "property": "Bader charges", "method": {"name": "r²SCAN+rVV10, with Bader's analysis of the density", "program": "our DFT code", "known_error": "In our tests on over 100 crystals, our DFT code's and VASP's mean charges of an element differed by 0.01 e in the median, and by about 0.3 e at most, in perchlorates, where our DFT code's match a calculation with all the electrons."}, "notes": ["Sites are numbered by element in the order of the structure's list, and are given only where an element's atoms differ by 0.05 e or more.", "A Bader charge is not an oxidation state: in a salt it's usually smaller, and in an alloy it also counts how the atoms share the space.", "Our own script averages the atoms' charges, and gives any maximum of the density on a bond between two like atoms of a non-metal or metalloid to those atoms.", "The values leave out spin–orbit coupling.", "The remaining notes are on the crystal's structure and ground state.", "A partly filled 5f shell has several states in r²SCAN, and a calculation can end in one that is up to 0.1 eV per atom above the lowest, with another gap and another ranking of the magnetic orders.", "The ground state's moments on uranium are the spins alone, without the orbital moments that spin–orbit coupling brings. The real moments on uranium, and their order, may be quite different, or they may vanish.", "Without spin–orbit coupling, a narrow gap in r²SCAN+rVV10 of a compound of Sb, Te, Hg or Tl can be too wide as well as too narrow.", "With spin–orbit coupling a gap in r²SCAN+rVV10 is usually too narrow, so it needn't be nearer the real one than the gap without.", "r²SCAN+rVV10 can choose the wrong magnetic order, or give one to a crystal that really has none."], "caution": "The crystal's structure or ground state is in some doubt; see the notes after the results.", "values": {"mean_charges_e": {"Rb": 0.79, "Au": -0.41, "U": 1.78, "Te": -0.72}, "charges_of_unlike_sites_e": {"Te1": -0.61, "Te2": -0.78}, "mean_basin_volumes_Å3": {"Rb": 28.1, "Au": 26.1, "U": 22.2, "Te": 41.2}}, "structure": {"cell": {"a": 4.383, "b": 16.024, "c": 11.392}, "sites": [["Rb", "4c", 0, 0.2474, 0.25], ["Au", "4c", 0, 0.538, 0.25], ["U", "4a", 0, 0, 0], ["Te", "4c", 0, 0.9299, 0.25], ["Te", "8f", 0, 0.3678, 0.5498]], "relaxed_in": "r²SCAN+rVV10", "starting_structure": "a calculated one from the Materials Project"}, "ground_state": {"method": "r²SCAN+rVV10", "program": "our DFT code", "energy_above_hull_meV_per_atom": 0, "magnetic_order": "antiferromagnetic", "kind_of_order_is_decided_in_this_method": false}, "notes_on_the_results": {"notes": ["The remaining notes are on the crystal's structure and ground state.", "The magnetic order is undecided, since the lowest states are too close to rank with confidence."]}, "run_times": {"this_property": ["Our DFT code, r²SCAN+rVV10 single point with Bader charges (24 atoms, 144 k-points, spin-polarised): 27 min on 32 vCPUs (Intel Xeon)."]}}